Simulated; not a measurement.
{"formula": "BaNb7O9", "space_group": "P4/mmm", "property": "relaxed structure and formation energy", "method": {"name": "r²SCAN", "program": "dft", "known_error": "On oxides and halides in our tests, it missed measured formation enthalpies by 0.07 eV per atom and volumes by 1% on average. Its competing phases and elements may have used any of our builds. Put on one zero, their energies agreed within 0.13 meV per atom in nine of ten, but about one magnetic run in fifty ended in another state."}, "notes": ["A learned potential took the relaxation's first steps, and DFT finished it. No distortion of lower symmetry was looked for, except any that an order of spins or orbitals brings, so the crystal may be unstable against one.", "The hull is built from a list of measured and predicted phases of these elements, in the same method. Most of those were relaxed by a learned potential and then loosely by DFT, which in a few left the potential's cell as it was.", "In our tests the cohesive energies of 22 transition metals missed by 0.4 eV per atom on average, and a compound carries its elements' errors in proportion.", "The states at the Fermi level are averaged over about 0.1 eV.", "A label such as Nb1 counts that element's sites, in the structure's order.", "The formation energy is relative to bcc Ba, bcc Nb and O₂ molecules.", "Our list of phases has no other structure of this formula, so none was compared."], "structure": {"cell": {"a": 4.201, "c": 12.443}, "sites": [["Ba", "1a", 0, 0, 0], ["Nb", "1d", 0.5, 0.5, 0.5], ["Nb", "2h", 0.5, 0.5, 0.1684], ["Nb", "4i", 0, 0.5, 0.3285], ["O", "1c", 0.5, 0.5, 0], ["O", "2e", 0, 0.5, 0.5], ["O", "2g", 0, 0, 0.3345], ["O", "4i", 0, 0.5, 0.1608]], "relaxed_in": "r²SCAN", "before_relaxation": {"source": "a measured one from the Crystallography Open Database", "space_group": "P4/mmm", "cell": {"a": 4.195, "c": 12.426}, "sites": [["Ba", "1a", 0, 0, 0], ["Nb", "1d", 0.5, 0.5, 0.5], ["Nb", "2h", 0.5, 0.5, 0.1681], ["Nb", "4i", 0, 0.5, 0.3291], ["O", "1c", 0.5, 0.5, 0], ["O", "2e", 0, 0.5, 0.5], ["O", "2g", 0, 0, 0.335], ["O", "4i", 0, 0.5, 0.16]]}}, "values": {"formation_energy_eV_per_atom": -2.516, "energy_above_hull_meV_per_atom": 0, "cohesive_energy_eV_per_atom": 6.79, "band_gap_eV": 0.0, "states_at_fermi_level_per_eV_per_atom": 0.21, "unenhanced_sommerfeld_coefficient_mJ_per_K2_per_mol_of_atoms": 0.49, "density_g_per_cm3": 7.04, "volume_Å3_per_atom": 12.92, "magnetic_order": "none", "dimensions_of_bonding": 3, "is_polar": false, "nearest_neighbours_Å": {"Nb–O": 2.09, "Ba–O": 2.9}, "neighbours": {"Ba": "12 O (8 at 2.90 and 4 at 2.97 Å) [BaO₁₂ cuboctahedron]", "Nb1 and Nb3": "4 O at 2.09 to 2.13 Å and 8 Nb at 2.89 to 2.99 Å", "Nb2": "5 O at 2.10 Å and 4 Nb at 2.89 Å [NbO₅ square pyramid]", "O1": "2 Nb at 2.10 Å (180° apart) and 4 Ba at 2.97 Å", "O2 and O3": "4 Nb at 2.10 to 2.13 Å", "O4": "3 Nb (1 at 2.09 and 2 at 2.10 Å) and 2 Ba at 2.90 Å"}, "shortest_distances_of_other_pairs_Å": {"Ba–Nb": 3.64}, "lowest_mixture_of_other_formulas": [{"formula": "Ba3Nb16O23", "space_group": "Cmmm", "share_of_atoms": 0.824, "formation_energy_eV_per_atom": -2.629, "structure_is_from": "the Materials Project"}, {"formula": "NbO", "space_group": "Pm-3m", "share_of_atoms": 0.157, "formation_energy_eV_per_atom": -2.218, "structure_is_from": "the Materials Project"}, {"formula": "Nb", "share_of_atoms": 0.02}], "energy_above_that_mixture_meV_per_atom": -3}, "measured": ["Measured at an unlisted temperature: a = 4.195 Å and c = 12.426 Å (Angewandte Chemie (German Edition) 104, 192, 1992; COD 1541015). The relaxed volume is 0.4% larger. In the measured cell, the relaxed fractional coordinates put every atom within 0.01 Å of its measured place.", "Measured: volume 12.86 Å³/atom (diffraction)."], "notes_on_the_results": {"notes": ["Through its 12 O, Ba shares faces with 4 Ba and 8 Nb, and corners with 4 Ba and 8 Nb. Through its 4 O, Nb1 shares corners with 12 Nb (Nb–O–Nb 90 to 180°). Through its 5 O, Nb2 shares faces with 4 Ba, and corners with 9 Nb (Nb–O–Nb 87 to 180°). Through its 4 O, Nb3 shares corners with 2 Ba and 11 Nb (Nb–O–Nb 87 to 180°).", "The relaxed crystal is itself among the listed phases, one from the Materials Project, and the Materials Project or the COD lists a sample in its space group.", "No lower state came from starting with parallel or opposed spins."]}, "run_times": {"relaxation_and_ground_state": ["r²SCAN single point, 19 runs: from 5 s (17 atoms, 100 k-points, light settings) to 1.8 min (17 atoms, 100 k-points, spin-polarised, light settings) on 4 vCPUs, summing to 8.0 min.", "r²SCAN single point (34 atoms, 75 k-points, spin-polarised, light settings): 10 s on 16 vCPUs (AMD EPYC).", "r²SCAN relaxation (17 atoms, 243 k-points, 6 steps): 25 s on 4 vCPUs (Intel Xeon 6975P-C).", "r²SCAN relaxation (17 atoms, 392 k-points, 4 steps): 7 s on 16 vCPUs (AMD EPYC).", "r²SCAN single point with band energies (17 atoms, 196 k-points, bands at 121 k-points): 51 s on 4 vCPUs (Intel Xeon Platinum 8488C).", "Together these used 42 vCPU-minutes."]}}